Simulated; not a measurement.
{"reaction": "Ta(NtBu)(NEtMe)3 + NH3 → Ta(NtBu)(NH2)(NEtMe)2 + HNEtMe", "what": "Exchange of NEtMe in (tert-butylimido)tris(ethylmethylamido)tantalum (TBTEMT) with NH3, in the gas", "ligands": {"NtBu": "tert-butylimido", "NEtMe": "ethylmethylamido", "NH2": "amido"}, "about": "Each species is calculated as one uncharged molecule in vacuum, in its lowest form found, whatever its form in a real solid, liquid or vapour. Molecules are chosen to fill series, and some have never been made.", "series": ["Exchange of X in Ta(NtBu)X3 with NH3, in the gas", "Exchange of NEtMe in Ta(NtBu)(NEtMe)3 with a co-reactant, in the gas"], "method": {"program": "The DFT code, in Gaussian basis sets, with all electrons and scalar relativity (X2C).", "structures": "Shapes, conformers and spins were searched with the learned potential OrbMol-v2. The lowest few of each spin were then relaxed in PBE0-D3(BJ), which also gave the harmonic vibrations. That used x2c-TZVPPall on C and H, and the energies' basis on other atoms.", "energies": "Single points on those structures, each with a search for lower electronic states, in x2c-TZVPPall (quadruple zeta from K on) with added diffuse functions, and with no counterpoise correction. Open shells are unrestricted, and so is a singlet where that lowers it. Each species has the spin that is lowest in ωB97M-V, which is the main method. ωB97M(2) is a double hybrid.", "thermal_terms": "An ideal gas at 1 bar, of rigid rotors with PBE0-D3(BJ)'s unscaled harmonic vibrations. The entropy of modes under about 100 cm⁻¹ is damped by Grimme's formula. Only one conformer counts, so entropies and free energies of floppy molecules are rough. All the methods share these terms, and the spin–orbit shift.", "charges_and_bond_orders": "Intrinsic charges and spin populations come from the DFT code's own form of intrinsic atomic orbitals, and bond orders are Wiberg–Mayer indices in similar orbitals.", "spin_orbit_coupling": "Its shift is that of self-consistent two-component PBE0, in a triple-zeta basis with spin–orbit core potentials on heavy atoms. A light degenerate radical has its first-order lowering instead, and a free F, Cl or Br atom has its hydride's shift plus that lowering (an atom's from the DFT code's built-in PBE atom)."}, "check_against_measurements": "This reaction counts as unchecked, as the check had too few cases like it. On 30 measured exchange enthalpies (nearly all the mean, per ligand, of replacing all of a centre's halides, methyls or hydrides with HF or water), ωB97M-V is off by a mean of 5 kJ/mol (11%), and passes the marks that were set beforehand.", "check_of_the_search": "Of 139 random reactions that were searched again, with 2.5 times the effort and other random starts, 0 of 263 species and 2 of 32 saddles came out over 4 kJ/mol lower. The largest fall in a barrier was 41 kJ/mol (13%). The reaction enthalpies moved by a mean of 0.1 kJ/mol (0.04%). That leaves out 1 whose repeat hadn't ended.", "products_less_reactants": {"enthalpy_at_298_K_kJ_per_mol": {"ωB97M-V": 6.5, "PBE0-D3(BJ)": 7.0, "r²SCAN-D4": 6.1, "ωB97M(2)": 11.0}, "agreement": "The 4 values agree on its sign. They span 5 kJ/mol, or 75% of ωB97M-V's.", "its_parts_kJ_per_mol": {"ωB97M-V electronic energy": 6.6, "spin–orbit shift": 0.1, "PBE0-D3(BJ) zero-point energy": 2.9, "heating to 298 K": -3.2}, "PBE0-D3(BJ)_entropy_at_298_K_J_per_mol_K": 46, "ωB97M-V_Gibbs_energy_at_1_bar_kJ_per_mol": {"298 K": -7, "500 K": -18, "700 K": -30}, "D3(BJ)_dispersion's_part_of_PBE0's_value_kJ_per_mol": 19.8}, "barrier": {"path": "One step, in the reactant's spin, in which one molecule of the co-reactant binds to the centre, and passes a hydrogen to the leaving ligand's donor atom. No other mechanism was searched, and one may be faster. Any complex of the two reactants isn't calculated here. Where a Lewis acid meets a base such as NH3 or H2O, the barrier from their complex can be higher by 100 kJ/mol or more.", "search": "It's the lowest found in 48 tries with the learned potential OrbMol-v2, refined in PBE0-D3(BJ). It was followed downhill to both sides in PBE0-D3(BJ) too.", "check_against_measurements": "This kind of step is unchecked, as the check had no such case. A check on 9 measured activation energies (of β-hydride elimination from alkyls of B, Al and Ga, and of the decay of SiH4, Si2H6 and GeH4) missed its marks, as only 5 gave a saddle in PBE0. With ωB97M-V added for such saddles, 9 of the same cases give one, and ωB97M-V is off by a mean of 10 kJ/mol (6.3%), and most on Si2H6, whose saddle lies under its products. Its changes between like molecules are 83% off, and too few are clear for a verdict.", "from_the_separate_reactants_to_the_saddle_without_tunnelling": {"enthalpy_at_298_K_kJ_per_mol": {"ωB97M-V": 27.6, "PBE0-D3(BJ)": 21.7, "r²SCAN-D4": 20.5, "ωB97M(2)": 26.6}, "agreement": "The 4 values agree on its sign. They span 7 kJ/mol, or 26% of ωB97M-V's.", "its_parts_kJ_per_mol": {"ωB97M-V electronic energy": 33.5, "spin–orbit shift": 0.6, "PBE0-D3(BJ) zero-point energy": -0.5, "heating to 298 K": -6.0}, "PBE0-D3(BJ)_entropy_at_298_K_J_per_mol_K": -171, "ωB97M-V_Gibbs_energy_at_1_bar_kJ_per_mol": {"298 K": 78, "500 K": 112, "700 K": 146}, "D3(BJ)_dispersion's_part_of_PBE0's_value_kJ_per_mol": -20.4}, "saddle_in_PBE0-D3(BJ)": {"imaginary_wavenumber_cm⁻¹": 1265, "breaking": [{"bond": "N–H", "length_Å": 1.286, "order": 0.44}, {"bond": "Ta–N", "length_Å": 2.265, "order": 0.44}], "forming": [{"bond": "N–H", "length_Å": 1.295, "order": 0.41}, {"bond": "Ta–N", "length_Å": 2.265, "order": 0.43}], "moving_hydrogen's_intrinsic_charge_e": 0.29, "centre's_intrinsic_charge_e": 1.42, "atoms_Å": "Ta 0.000 0.000 0.000; C 2.220 -3.138 -0.148; C 2.693 -1.685 -0.099; C 3.432 -1.428 1.214; C 3.628 -1.407 -1.276; N 1.560 -0.816 -0.170; H 3.064 -3.829 -0.100; H 1.671 -3.325 -1.074; H 1.549 -3.343 0.688; H 4.315 -2.067 1.298; H 2.776 -1.633 2.063; H 3.754 -0.386 1.269; H 4.494 -2.072 -1.252; H 3.104 -1.559 -2.222; H 3.984 -0.376 -1.246; C 2.453 2.544 -0.787; C 1.015 3.013 -0.846; N 0.143 2.260 0.036; C -1.123 2.940 0.231; H 2.860 2.664 0.220; H 2.531 1.489 -1.052; H 3.071 3.123 -1.475; H 0.649 2.953 -1.881; H 0.971 4.076 -0.567; H -1.670 3.092 -0.706; H -1.769 2.362 0.902; H -0.978 3.928 0.688; C -2.339 -2.957 -0.650; C -2.565 -1.682 0.149; N -1.384 -1.199 0.841; C -1.123 -1.953 2.047; H -1.984 -3.772 -0.017; H -3.265 -3.287 -1.128; H -1.593 -2.781 -1.427; H -2.936 -0.908 -0.527; H -3.363 -1.847 0.887; H -0.959 -3.020 1.848; H -0.233 -1.575 2.549; H -1.965 -1.877 2.749; C 0.785 0.382 -3.870; C -0.014 -0.598 -3.026; N -0.671 0.010 -1.882; C -1.856 0.740 -2.266; H 1.235 -0.127 -4.726; H 0.163 1.190 -4.257; H 1.587 0.822 -3.274; H -0.773 -1.088 -3.654; H 0.651 -1.380 -2.661; H -2.389 1.119 -1.390; H -1.637 1.602 -2.908; H -2.555 0.092 -2.812; N 0.472 0.883 2.032; H 0.510 1.877 1.217; H -0.226 0.937 2.761; H 1.351 0.614 2.450"}}, "rates": {"method": "Transition-state theory for this one path, with no tunnelling or recrossing, for a free precursor molecule in 100 Pa of the co-reactant. It's capped where the step or its reverse would outrun the collisions of hard spheres 5 Å across. Where the two bind by over about 90 kJ/mol, most of the precursor can be held as their complex, and reacts more slowly than this. It's the forward rate alone, in the high-pressure limit, so a small molecule at a reactor's pressure can be far slower, and a surface far faster. The rates aren't checked against measurements, and an error of 10 kJ/mol changes one 8-fold at 300 °C. The methods share their entropies, whose error can be tenfold too, and isn't in the spread.", "200 °C": {"log10_of_the_rate_per_s": {"ωB97M-V": -1.9, "PBE0-D3(BJ)": -1.3, "r²SCAN-D4": -1.1, "ωB97M(2)": -1.8}, "spread_across_methods_in_powers_of_ten": 0.8, "in_ωB97M-V": {"set_by": "the saddle", "ΔH_kJ_per_mol": 28, "log10_of_the_prefactor_of_exp(−ΔH/RT)_per_s": 1.2}}, "300 °C": {"log10_of_the_rate_per_s": {"ωB97M-V": -1.3, "PBE0-D3(BJ)": -0.7, "r²SCAN-D4": -0.6, "ωB97M(2)": -1.2}, "spread_across_methods_in_powers_of_ten": 0.7, "in_ωB97M-V": {"set_by": "the saddle", "ΔH_kJ_per_mol": 29, "log10_of_the_prefactor_of_exp(−ΔH/RT)_per_s": 1.3}}, "400 °C": {"log10_of_the_rate_per_s": {"ωB97M-V": -0.8, "PBE0-D3(BJ)": -0.3, "r²SCAN-D4": -0.3, "ωB97M(2)": -0.7}, "spread_across_methods_in_powers_of_ten": 0.6, "in_ωB97M-V": {"set_by": "the saddle", "ΔH_kJ_per_mol": 30, "log10_of_the_prefactor_of_exp(−ΔH/RT)_per_s": 1.5}}}, "species": [{"species": "Ta(NtBu)(NEtMe)3", "name": "(tert-butylimido)tris(ethylmethylamido)tantalum (TBTEMT)", "formula": "C13H33N4Ta", "spin": "singlet", "starts_relaxed": {"by the learned potential": 56, "by DFT, until clearly higher": 2}, "in_PBE0-D3(BJ)": {"bonds_to_the_centre": [{"ligand": "NtBu", "count": 1, "distances_Å": {"Ta–N": 1.775}, "bond_order": 2.0, "relaxed_force_constant_N_per_m": 711, "ligand's_intrinsic_charge_e": -0.44}, {"ligand": "NEtMe", "count": 1, "distances_Å": {"Ta–N": 2.015}, "bond_order": 0.87, "relaxed_force_constant_N_per_m": 311, "ligand's_intrinsic_charge_e": -0.36}, {"ligand": "NEtMe", "count": 1, "distances_Å": {"Ta–N": 1.978}, "bond_order": 1.0, "relaxed_force_constant_N_per_m": 348, "ligand's_intrinsic_charge_e": -0.27}, {"ligand": "NEtMe", "count": 1, "distances_Å": {"Ta–N": 1.993}, "bond_order": 0.94, "relaxed_force_constant_N_per_m": 338, "ligand's_intrinsic_charge_e": -0.32}], "angles_degrees": {"N–Ta–N": [107, 109, 110, 114]}, "centre's_charge_e": {"intrinsic": 1.39, "Bader": 2.55}, "dipole_moment_D": 1.58, "highest_filled_level_eV": -5.77, "orbital_gap_eV": 5.49, "zero_point_energy_kJ_per_mol": 1199.7, "entropy_at_298_K_J_per_mol_K": 725, "strongest_harmonic_infrared_bands_[cm⁻¹,km/mol]": [[1341, 380], [2976, 350], [2991, 112], [3049, 114], [3127, 244]], "atoms_Å": "Ta 0.000 0.000 0.000; C 2.880 -2.605 1.153; C 2.909 -1.216 0.513; C 3.595 -0.231 1.460; C 3.679 -1.281 -0.806; N 1.569 -0.789 0.261; H 3.892 -2.972 1.338; H 2.365 -3.311 0.500; H 2.347 -2.570 2.106; H 4.617 -0.546 1.684; H 3.039 -0.162 2.397; H 3.630 0.764 1.013; H 4.707 -1.614 -0.642; H 3.196 -1.977 -1.494; H 3.707 -0.299 -1.280; C 1.753 2.614 -0.994; C 0.924 2.952 0.227; N -0.049 1.935 0.562; C -0.935 2.397 1.608; H 2.304 1.681 -0.850; H 1.122 2.498 -1.877; H 2.480 3.404 -1.192; H 0.396 3.901 0.048; H 1.589 3.136 1.086; H -1.499 3.284 1.287; H -1.652 1.624 1.889; H -0.381 2.675 2.516; C -3.386 -1.788 -0.162; C -2.722 -0.724 0.698; N -1.342 -1.005 1.050; C -1.183 -2.097 1.979; H -3.441 -2.746 0.356; H -4.405 -1.491 -0.421; H -2.820 -1.929 -1.084; H -2.764 0.234 0.160; H -3.306 -0.564 1.617; H -1.538 -3.051 1.572; H -0.132 -2.214 2.231; H -1.743 -1.905 2.905; C 1.228 -0.237 -3.838; C 0.275 -0.989 -2.921; N -0.395 -0.149 -1.948; C -1.448 0.658 -2.523; H 1.693 -0.921 -4.551; H 0.716 0.538 -4.411; H 2.018 0.237 -3.253; H -0.480 -1.511 -3.528; H 0.831 -1.758 -2.382; H -1.910 1.295 -1.764; H -1.078 1.330 -3.307; H -2.239 0.036 -2.966"}}, {"species": "NH3", "name": "ammonia", "formula": "H3N", "smiles": "N", "spin": "singlet"}, {"species": "Ta(NtBu)(NH2)(NEtMe)2", "name": "amido(tert-butylimido)bis(ethylmethylamido)tantalum", "formula": "C10H27N4Ta", "spin": "singlet", "starts_relaxed": {"by the learned potential": 48, "by DFT, until clearly higher": 2}, "in_PBE0-D3(BJ)": {"bonds_to_the_centre": [{"ligand": "NtBu", "count": 1, "distances_Å": {"Ta–N": 1.766}, "bond_order": 2.06, "relaxed_force_constant_N_per_m": 747, "ligand's_intrinsic_charge_e": -0.41}, {"ligand": "NH2", "count": 1, "distances_Å": {"Ta–N": 2.002}, "bond_order": 0.95, "relaxed_force_constant_N_per_m": 331, "ligand's_intrinsic_charge_e": -0.37}, {"ligand": "NEtMe", "count": 2, "distances_Å": {"Ta–N": 1.993}, "bond_order": 0.92, "relaxed_force_constant_N_per_m": 332, "ligand's_intrinsic_charge_e": -0.32}], "angles_degrees": {"N–Ta–N": [108, 109, 111]}, "centre's_charge_e": {"intrinsic": 1.4, "Bader": 2.57}, "dipole_moment_D": 1.61, "highest_filled_level_eV": -5.76, "orbital_gap_eV": 5.42, "zero_point_energy_kJ_per_mol": 975.4, "entropy_at_298_K_J_per_mol_K": 655, "strongest_harmonic_infrared_bands_[cm⁻¹,km/mol]": [[637, 113], [1348, 440], [2981, 292], [3042, 114], [3127, 185]], "atoms_Å": "Ta 0.000 0.000 0.000; C 0.482 -3.951 0.249; C 1.483 -2.829 -0.025; C 2.587 -2.859 1.032; C 2.096 -3.015 -1.413; N 0.808 -1.570 0.026; H 0.972 -4.927 0.222; H -0.310 -3.942 -0.502; H 0.026 -3.818 1.232; H 2.160 -2.725 2.028; H 3.303 -2.055 0.853; H 3.122 -3.811 1.010; H 2.616 -3.974 -1.487; H 2.811 -2.216 -1.619; H 1.316 -2.984 -2.176; N 0.161 0.787 -1.833; H 0.714 0.406 -2.585; H -0.392 1.553 -2.190; C 1.080 0.732 3.805; C 1.761 0.779 2.445; N 0.876 1.160 1.364; C 0.578 2.574 1.338; H 0.660 1.701 4.083; H 1.793 0.447 4.583; H 0.270 0.001 3.797; H 2.609 1.479 2.484; H 2.173 -0.204 2.217; H -0.011 2.836 0.453; H 0.011 2.913 2.214; H 1.499 3.170 1.284; C -2.979 1.262 2.143; C -2.649 0.939 0.693; N -1.898 -0.286 0.504; C -2.648 -1.484 0.776; H -3.499 2.220 2.216; H -3.624 0.501 2.584; H -2.063 1.316 2.734; H -2.075 1.781 0.276; H -3.573 0.902 0.096; H -2.047 -2.358 0.533; H -3.566 -1.520 0.172; H -2.946 -1.566 1.829"}}, {"species": "HNEtMe", "name": "ethylmethylamine", "formula": "C3H9N", "smiles": "CCNC", "spin": "singlet"}], "run_times": ["search over shapes, conformers and spins, with the learned potential OrbMol-v2, 4 runs (4 to 51 atoms): 11 to 1,245 s each on 4 vCPUs (AMD EPYC).", "PBE0-D3(BJ) relaxations and vibrations, in the DFT code (51 atoms): 1,061 s on 32 vCPUs (AMD EPYC).", "single points in four functionals, with PBE0's charges and bond orders, in the DFT code, 2 runs (51 to 55 atoms): 340 to 357 s each on 32 vCPUs (AMD EPYC).", "PBE0-D3(BJ) relaxations and vibrations, in the DFT code, 2 runs (4 to 13 atoms): 7 to 25 s each on 4 vCPUs (AMD EPYC).", "single points in four functionals, with PBE0's charges and bond orders, in the DFT code, 2 runs (4 to 13 atoms): 15 to 39 s each on 4 vCPUs (AMD EPYC).", "PBE0-D3(BJ) relaxations and vibrations, in the DFT code (42 atoms): 1,248 s on 16 vCPUs (AMD EPYC).", "single points in four functionals, with PBE0's charges and bond orders, in the DFT code (42 atoms): 314 s on 16 vCPUs (AMD EPYC).", "PBE0 single points without and with spin–orbit coupling, in the DFT code, 3 runs (42 to 55 atoms): 44 to 60 s each on 16 vCPUs (AMD EPYC).", "PBE0 single points without and with spin–orbit coupling, in the DFT code, 2 runs (4 to 13 atoms): 3 to 6 s each on 4 vCPUs (AMD EPYC).", "search for the saddle point, with the learned potential OrbMol-v2 (55 atoms): 5,290 s on 4 vCPUs (AMD EPYC).", "PBE0-D3(BJ) saddle search and vibrations, in the DFT code (55 atoms): 1,532 s on 32 vCPUs (AMD EPYC)."]}